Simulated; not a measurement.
{"formula": "Ba2SnSbSe5", "space_group": "Cmc2_1", "property": "band gap", "method": {"name": "HSE06, without phonons or spin–orbit coupling, but for the values that name the coupling", "program": "dft", "known_error": "In our tests HSE06 closed several narrow gaps, of up to 0.3 eV, and an optical one of 0.75 eV. A zero can also be false where the real crystal has a lower symmetry."}, "notes": ["The calculation keeps the crystal's symmetry, so it could miss a gap that needs orbitals or charges to order, or atoms to pair."], "values": {"band_gap_eV": 0.0, "band_gap_with_spin_orbit_eV": 0.0}, "structure": {"cell": {"a": 4.647, "b": 18.718, "c": 12.581}, "sites": [["Ba", "4a", 0, 0.1148, 0], ["Ba", "4a", 0, 0.126, 0.3817], ["Sn", "4a", 0, 0.4404, 0.2368], ["Sb", "4a", 0, 0.2187, 0.665], ["Se", "4a", 0, 0.0402, 0.6462], ["Se", "4a", 0, 0.2865, 0.0279], ["Se", "4a", 0, 0.3107, 0.3238], ["Se", "4a", 0, 0.3562, 0.6883], ["Se", "4a", 0, 0.4976, 0.9196]], "relaxed_in": "r²SCAN+rVV10", "starting_structure": "a calculated one from the Alexandria database"}, "ground_state": {"method": "r²SCAN+rVV10", "program": "dft", "energy_above_hull_meV_per_atom": 35, "band_gap_eV": 0.0, "band_gap_with_spin_orbit_eV": 0.0, "magnetic_order": "none"}, "notes_on_the_results": {"notes": ["When HSE06 is made self-consistent with spin–orbit coupling, there is still no gap."]}, "run_times": {"this_property": ["HSE06 single point with band energies (18 atoms, 24 k-points, bands at 8 k-points): 66 s on 32 vCPUs (AMD EPYC).", "r²SCAN+SOC single point with band energies (18 atoms, 81 k-points, with a search for the band edges over many further k-points): 1.7 min on 16 vCPUs (AMD EPYC).", "HSE06+SOC single point with band energies (18 atoms, 24 k-points, bands at 2 k-points): 21 min on 8 vCPUs (AMD EPYC).", "r²SCAN single point (18 atoms, 20 k-points): 33 s on 4 vCPUs (AMD EPYC).", "r²SCAN single point (18 atoms, 180 k-points): 24 s on 16 vCPUs (AMD EPYC).", "r²SCAN single point with band energies (18 atoms, 120 k-points, bands at 99 k-points): 56 s on 16 vCPUs (AMD EPYC).", "Together these used 4.3 vCPU-hours."]}}